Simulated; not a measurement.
{"formula": "MgPt3Cu2", "space_group": "Cmmm", "property": "relaxed structure and formation energy", "method": {"name": "r²SCAN", "program": "our DFT code", "known_error": "On alloys and other crystals with few anions or none in our tests, it missed measured formation enthalpies by 0.05 eV per atom and volumes by 1.5% on average. Its competing phases and elements may have used any of our builds. Put on one zero, their energies agreed within 0.13 meV per atom in nine of ten, but about one magnetic run in fifty ended in another state."}, "notes": ["A learned potential took the relaxation's first steps, and DFT finished it. No distortion of lower symmetry was looked for, except any that an order of spins or orbitals brings, so the crystal may be unstable against one.", "The values with spin–orbit coupling rest on a further run, with no atom moved. All the others leave it out. In our tests on six compounds, our DFT code and VASP differed by 0.01 eV per atom on average in the coupling's effect on the formation energy.", "The hull is built from a list of measured and predicted phases of these elements, in the same method. Most of those were relaxed by a learned potential and then loosely by DFT, which in a few left the potential's cell as it was.", "In our tests the cohesive energies of 22 transition metals missed by 0.4 eV per atom on average, and a compound carries its elements' errors in proportion.", "The states at the Fermi level are averaged over about 0.1 eV.", "A label such as Pt1 counts that element's sites, in the structure's order.", "The formation energy is relative to hcp Mg, fcc Pt and fcc Cu.", "Our list of phases has no other structure of this formula, so none was compared."], "values": {"formation_energy_eV_per_atom": -0.426, "energy_above_hull_meV_per_atom": 30, "cohesive_energy_eV_per_atom": 4.85, "band_gap_eV": 0.0, "states_at_fermi_level_per_eV_per_atom": 0.4, "unenhanced_sommerfeld_coefficient_mJ_per_K2_per_mol_of_atoms": 0.95, "density_g_per_cm3": 14.47, "volume_Å3_per_atom": 14.09, "magnetic_order": "none", "formation_energy_with_spin_orbit_eV_per_atom": -0.4, "band_gap_with_spin_orbit_eV": 0.0, "states_at_fermi_level_with_spin_orbit_per_eV_per_atom": 0.44, "dimensions_of_bonding": 3, "is_polar": false, "nearest_neighbours_Å": {"Pt–Cu": 2.62, "Mg–Pt": 2.67}, "neighbours": {"Mg": "8 Pt (2 at 2.67, 4 at 2.71 and 2 at 2.77 Å), 2 Cu at 2.74 Å and 2 Mg at 2.92 Å [cuboctahedron]", "Pt1": "6 Cu (2 at 2.62, 2 at 2.64 and 2 at 2.74 Å), 2 Mg at 2.67 Å and 4 Pt at 2.79 Å [cuboctahedron]", "Pt2": "5 Cu at 2.62 to 2.69 Å, 3 Mg (2 at 2.71 and 1 at 2.77 Å) and 4 Pt (2 at 2.79 and 2 at 2.82 Å) [cuboctahedron]", "Cu1": "8 Pt (4 at 2.69 and 4 at 2.74 Å) and 4 Mg at 2.74 Å [cuboctahedron]", "Cu2": "8 Pt (4 at 2.62 and 4 at 2.63 Å) and 4 Cu at 2.83 Å [cuboctahedron]", "Cu3": "8 Pt (2 at 2.62, 2 at 2.64 and 4 at 2.65 Å) and 4 Cu (2 at 2.74 and 2 at 2.83 Å) [cuboctahedron]"}, "lowest_mixture_of_other_formulas": [{"formula": "Mg2Pt5Cu", "space_group": "I4/mmm", "share_of_atoms": 0.667, "formation_energy_eV_per_atom": -0.605, "structure_is_by_analogy": true}, {"formula": "PtCu3", "space_group": "Pm-3m", "share_of_atoms": 0.333, "formation_energy_eV_per_atom": -0.158, "structure_is_from": "the Materials Project"}], "energy_above_that_mixture_meV_per_atom": 30}, "structure": {"cell": {"a": 3.97, "b": 11.833, "c": 7.196}, "sites": [["Mg", "4i", 0, 0.1594, 0], ["Pt", "4k", 0, 0, 0.263], ["Pt", "8n", 0, 0.3345, 0.2557], ["Cu", "2b", 0.5, 0, 0], ["Cu", "2c", 0.5, 0, 0.5], ["Cu", "4j", 0, 0.1705, 0.5]], "relaxed_in": "r²SCAN", "before_relaxation": {"source": "a calculated one from the Alexandria database", "space_group": "Cmmm", "cell": {"a": 4, "b": 11.898, "c": 7.325}, "sites": [["Mg", "4i", 0, 0.1592, 0], ["Pt", "4k", 0, 0, 0.2621], ["Pt", "8n", 0, 0.334, 0.2555], ["Cu", "2b", 0.5, 0, 0], ["Cu", "2c", 0.5, 0, 0.5], ["Cu", "4j", 0, 0.1697, 0.5]]}}, "notes_on_the_results": {"notes": ["No lower state came from starting with parallel spins."]}, "run_times": {"relaxation_and_ground_state": ["The learned potential PET-MAD, first guess at the structure, which DFT may not use (12 atoms): 12 s on 4 vCPUs (AMD EPYC).", "Our DFT code, r²SCAN single point, 4 runs (12 atoms): from 16 s (48 k-points, spin-polarised) to 28 s (225 k-points, light settings) on 4 vCPUs, summing to 92 s.", "Our DFT code, r²SCAN single point (12 atoms, 540 k-points): 13 s on 16 vCPUs (AMD EPYC).", "Our DFT code, r²SCAN relaxation, 2 runs (12 atoms): 12 s (240 k-points, 6 steps) and 15 s (540 k-points, 4 steps) on 16 vCPUs (AMD EPYC).", "Our DFT code, r²SCAN single point with band energies (12 atoms, 300 k-points, bands at 204 k-points): 16 s on 16 vCPUs (AMD EPYC).", "Our DFT code, r²SCAN single point with density of states (12 atoms, 108 k-points, 864-point k-mesh for the density of states): 13 s on 16 vCPUs (AMD EPYC).", "Our DFT code, r²SCAN+SOC single point with density of states (12 atoms, 108 k-points, 864-point k-mesh for the density of states): 34 s on 16 vCPUs (AMD EPYC).", "Together these used 34 vCPU-minutes."]}}